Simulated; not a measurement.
{"formula": "Ge2Sb2Te5", "space_group": "P-3m1", "property": "Bader charges", "method": {"name": "r²SCAN+rVV10, with Bader's analysis of the density", "program": "our DFT code", "known_error": "In our tests on over 100 crystals, our DFT code's and VASP's mean charges of an element differed by 0.01 e in the median, and by about 0.3 e at most, in perchlorates, where our DFT code's match a calculation with all the electrons."}, "notes": ["Sites are numbered by element in the order of the structure's list, and are given only where an element's atoms differ by 0.05 e or more.", "A Bader charge is not an oxidation state: in a salt it's usually smaller, and in an alloy it also counts how the atoms share the space.", "Our own script averages the atoms' charges, and gives any maximum of the density on a bond between two like atoms of a non-metal or metalloid to those atoms.", "Electrons between the atoms, as in an electride, count as an atom's unless the density has a maximum there.", "The values leave out spin–orbit coupling."], "caution": "The crystal's structure or ground state is in some doubt; see the notes after the results.", "structure": {"cell": {"a": 4.212, "c": 17.708}, "sites": [["Ge", "2c", 0, 0, 0.3343], ["Sb", "2d", "1/3", "2/3", 0.1138], ["Te", "1a", 0, 0, 0], ["Te", "2d", "1/3", "2/3", 0.4136], ["Te", "2d", "1/3", "2/3", 0.7877]], "relaxed_in": "r²SCAN+rVV10", "starting_structure": "a calculated one from the Materials Project"}, "values": {"mean_charges_e": {"Ge": 0.35, "Sb": 0.55, "Te": -0.36}, "charges_of_unlike_sites_e": {"Te1": -0.48, "Te2": -0.33, "Te3": -0.33}, "mean_basin_volumes_Å3": {"Ge": 21.6, "Sb": 25.6, "Te": 35.5}}, "ground_state": {"method": "r²SCAN+rVV10", "program": "our DFT code", "energy_above_hull_meV_per_atom": 29, "magnetic_order": "none"}, "notes_on_the_results": {"notes": ["The remaining notes are on the crystal's structure and ground state.", "Another structure of this formula, one from the Materials Project in space group P-3m1 too but with its atoms arranged differently, lies 5 meV per atom below the crystal.", "The ground state's bands, in r²SCAN+rVV10, touch or overlap only slightly, and that functional can close a real gap.", "Spin–orbit coupling takes the ground state's density of states at the Fermi level from 0.06 to 0.03 per eV per atom."]}, "run_times": {"this_property": ["Our DFT code, r²SCAN+rVV10 single point with Bader charges (9 atoms, 441 k-points): 17 s on 16 vCPUs (Intel Xeon)."]}}